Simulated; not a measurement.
{"formula": "Ac2PuN4", "space_group": "I4/mmm", "property": "optical response and colour of a metal", "method": {"name": "r²SCAN", "program": "dft", "known_error": "In our tests on 21 metals, its reflectance near 633 nm missed the measured one by 4 percentage points in the median, but by 19 to 28 in copper, TiN and AuAl₂, and in an earlier test by 38 in VN."}, "notes": ["The spectrum is that of independent particles, without local fields or spin–orbit coupling. The free electrons' damping isn't calculated, but taken as 0.1 eV. The transitions between bands are smeared by 0.1 eV, and their lifetimes, which would smooth peaks and dips, are left out.", "A reflectance is a flat surface's at normal incidence, and the colour is that of its mirror reflection in daylight. They and ε are means over polarisations. The film is free-standing and has that mean ε, and the sunlight is AM1.5G. The sphere is far smaller than the wavelength, and a value for a range is a mean over photon energy.", "These are the figures of the magnetic order that is given, and can change much with that order. The plasma energy and colour can be far off if the moments are false. Correlation, which makes the electrons of a narrow f band heavier, is left out, so the real plasma energies are probably lower. r²SCAN misplaces the f levels of Pu, so the transitions from or to them are unreliable.", "The lowest plasmon is taken as the first energy at which ε₁ rises through zero with an ε₂ under 2, or under 5 if that zero is sharp. The strongest peak of energy loss can lie far higher. Over 8 eV ε₁ often grazes zero, so the plasmon can be many eV wide, and another zero could have counted. Its energy hasn't been tested against measurement.", "The remaining notes are on the crystal's structure and ground state.", "A partly filled 5f shell has several states in r²SCAN, and a calculation can end in one that is up to 0.1 eV per atom above the lowest, with another gap and another ranking of the magnetic orders. In our tests, r²SCAN's volumes for metals with moments on plutonium ran from 6% too small to 10% too large.", "The ground state's moments on plutonium are the spins alone, without the orbital moments that spin–orbit coupling brings. The real moments on plutonium, and their order, may be quite different, and in many such metals they vanish.", "DFT can miss strong correlation in the 5f bands of plutonium, so the real states at the Fermi level may be quite different.", "r²SCAN can give a metal moments that are too large, or that the real one lacks, and can choose the wrong order."], "structure": {"cell": {"a": 4.246, "c": 13.356}, "sites": [["Ac", "4e", 0, 0, 0.3539], ["Pu", "2a", 0, 0, 0], ["N", "4c", 0, 0.5, 0], ["N", "4e", 0, 0, 0.1633]], "relaxed_in": "r²SCAN", "starting_structure": "a calculated one from the Alexandria database"}, "values": {"unscreened_plasma_energy_of_free_electrons_eV": 1.68, "least_unscreened_plasma_energy_over_polarisations_eV": 0.61, "polarisation_of_plasmon_and_onset": "across c", "lowest_plasmon_eV": 11.62, "interband_onset_eV": null, "reflectance_percent": {"450 nm": 31, "550 nm": 27, "633 nm": 24, "650 nm": 24}, "permittivity_at_633_nm": {"ε1": 8.0, "ε2": 2.8}, "interband_ε2": {"0.5 eV": 6.8, "0.75 eV": 3.1, "1 eV": 4.1, "1.25 eV": 2.5, "1.5 eV": 2.3, "2 eV": 2.6, "3 eV": 5.9, "5 eV": 11}, "colour_CIELAB": {"L*": 59, "a*": -3, "b*": -5, "C*": 6}, "sunlight_absorbed_by_an_opaque_piece_percent": 73, "daylight_through_a_10_nm_film_percent": 65, "width_of_hyperbolic_range_eV": 0.0, "absorption_of_a_small_sphere_in_water_um2_per_um3": {"400 to 700 nm": 5.4, "700 to 1350 nm": 3.6}, "mean_interband_ε2_from_800_to_2500_nm": 3.3}, "ground_state": {"method": "r²SCAN", "program": "dft", "energy_above_hull_meV_per_atom": 4, "magnetic_order": "ferromagnetic"}, "notes_on_the_results": {"notes": ["The free electrons' plasma energy is 1.68 eV (2.0 across c and 0.6 along c). The plasmon is given for light polarised across c, where the crystal conducts best. That polarisation's ε₁ first rises through zero at 0.73 eV, but with an ε₂ of 3.0 that is too damped to count as a plasmon. With such a loss a zero counts only if its width is under a fifth of its energy, and this one's width is 0.17 eV, which depends on the assumed damping. The lowest zero that is sharp, or has little loss, is the plasmon at 11.62 eV.", "Up to 8 eV, the mean ε₂ of the transitions between bands has 5 peaks, of which the lowest in energy and the most prominent are 9.3 at 0.4 eV, 3.8 at 1.8 eV, 11 at 4.0 eV and 11 at 5.0 eV. For light polarised across c, the ε₂ of the transitions between bands is already over 1 at 0.3 eV, the lowest energy that is looked at, so no onset is given. A clear window, in which it stays under 1 just above the plasmon, is looked for only where the plasmon lies under 5 eV.", "At 633 nm, depending on the polarisation, it reflects 21% across c and 31% along c, a contrast of 10 points.", "Between 0.5 and 5 eV, a small sphere of it in water absorbs with its most prominent peak at 0.67 eV, where its cross-section for each volume is 11 μm² per μm³ and ε is −2.2 + 4.0i for the polarisation that absorbs most. By 5 eV that cross-section has risen further, to 35. The sphere's plasmon needs ε₁ near −3.5 and a small ε₂.", "From 0.3 eV, the lowest energy that is looked at, to 0.73 eV, ε₁ is negative for one polarisation and positive for another, and that is the widest of several such stretches. But to count as hyperbolic it has to be larger in size than ε₂ in both, and no such range is 0.05 eV wide. Within that stretch it comes nearest at 0.56 eV, where ε is −7.4 + 8.0i across c and 14 + 3.8i along c.", "The remaining notes are on the crystal's structure and ground state.", "Spin–orbit coupling takes the ground state's density of states at the Fermi level from 0.27 to 0.44 per eV per atom."]}, "run_times": {"this_property": ["r²SCAN single point with independent-particle optics (7 atoms, 800 k-points, 73 empty bands, k·p interpolation between the k-points, spin-polarised): 11 min on 4 vCPUs (AMD EPYC)."]}}